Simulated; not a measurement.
{"formula": "AgHfSi2O7", "space_group": "C2", "property": "refractive index and optical absorption", "method": {"name": "r²SCAN by independent particles, moved to HSE06's gap, without excitons, local fields, phonons or spin–orbit coupling", "program": "dft", "known_error": "We have no test on magnets, and in our tests on 54 other crystals with direct gaps over 1.2 eV, it missed the refractive index measured below the gap by 3% on average."}, "notes": ["The onsets share the error of HSE06's gap. We have no test on such magnets, and in our tests on 44 magnetic insulators of 3d metals HSE06 missed the measured gap by 0.7 eV on average.", "The remaining notes are on the crystal's structure and ground state.", "r²SCAN can choose the wrong magnetic order, or give one to a crystal that really has none."], "caution": "Some of these results are doubtful; see the notes after them.", "values": {"refractive_index_at_long_wavelengths": 2.01, "electronic_permittivity": 4.05, "refractive_index_at_589_nm": 2.62, "refractive_index_at_589_nm_by_polarisation": {"at 37° from c": 2.1, "along b": 2.82, "at 50° from a": 2.88}, "birefringence_at_long_wavelengths": 0.301, "birefringence_at_589_nm": 0.781, "abbe_number": null, "onset_of_direct_absorption_at_1_per_μm_eV": 2.18, "onset_above_band_gap_eV": 0.08, "onset_of_direct_absorption_at_10_per_μm_eV": 2.19, "direct_absorption_at_589_nm_per_μm": 0, "efficiency_of_an_ideal_solar_cell_0.5_μm_thick_by_direct_absorption_percent": 18.1}, "structure": {"cell": {"a": 6.818, "b": 8.541, "c": 4.752, "beta": 103.63}, "sites": [["Ag", "2a", 0, 0, 0], ["Hf", "2a", 0, 0.617, 0], ["Si", "4c", 0.204, 0.2898, 0.414], ["O", "2b", 0, 0.229, 0.5], ["O", "4c", 0.1215, 0.8006, 0.2857], ["O", "4c", 0.1699, 0.4562, 0.2519], ["O", "4c", 0.2444, 0.6532, 0.8011]], "relaxed_in": "r²SCAN", "starting_structure": "a calculated one from the Open Quantum Materials Database"}, "ground_state": {"method": "r²SCAN", "program": "dft", "energy_above_hull_meV_per_atom": 63, "magnetic_order": "antiferromagnetic"}, "notes_on_the_results": {"notes": ["Every transition is moved up by 1.29 eV, which makes the least direct gap 2.18 eV, as in HSE06. The band gap in HSE06 is 2.10 eV, and without phonons nothing is absorbed between the two.", "The transition across r²SCAN's least direct gap is weak: its Kane energy 2|p|²/m is 0.09 eV, as a mean over polarisations. No transition at that point up to 3.0 eV higher has a mean Kane energy of 1 eV. But absorption is strong just above that gap, so the transition across the least direct gap doesn't describe the edge.", "The polarisations' onsets lie close together: their spread, from where one reaches 1 per μm to where all do, is 0.01 eV.", "Up to 9 eV, the mean ε₂, smoothed by 0.1 eV, has peaks of 3.6 at 2.3 eV, 2.5 at 2.9 eV, 0.91 at 5.0 eV and 3.0 at 8.3 eV.", "The mean index doesn't rise from 656 nm to 486, where it is 2.29 and 2.21, so it has no Abbe number.", "Sunlight (AM1.5G) offers 12.5 mA/cm² above the band gap of 2.10 eV, of which a film 500 nm thick on a mirror, with no reflection at its front, absorbs 11.0 by direct transitions. With only the radiative loss of a perfect absorber with that gap, a film's efficiency would be 18.1%. That is as uncertain as the absorption near the edge.", "The shift exceeds the gap that it corrects, so the strength of the absorption near the edge is uncertain. Where that absorption is strong, the index is uncertain too, even at long wavelengths. In a magnet one shift for all transitions is crude, and those within an ion's own shell, which colour many such crystals, are missing.", "The remaining notes are on the crystal's structure and ground state.", "Without a U, the gap in r²SCAN of a compound with moments on an open d shell can be several times too narrow."]}, "run_times": {"this_property": ["HSE06 single point with band energies (22 atoms, 36 k-points, bands at 10 k-points, spin-polarised): 58 s on 16 vCPUs (AMD EPYC).", "r²SCAN single point with independent-particle optics (22 atoms, 144 k-points, 72-point k-mesh for the optics, 166 bands, k·p interpolation between the k-points, spin-polarised): 77 s on 16 vCPUs (AMD EPYC).", "r²SCAN single point with independent-particle optics (22 atoms, 144 k-points, 1 k-point for the optics, 38 empty bands, spin-polarised): 46 s on 16 vCPUs (AMD EPYC).", "Together these used 48 vCPU-minutes."]}}